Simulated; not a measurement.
{"formula": "MgRu4Sn3", "space_group": "I4/mmm", "property": "optical response and colour of a metal", "method": {"name": "r²SCAN", "program": "dft", "known_error": "In our tests on 21 metals, its reflectance near 633 nm missed the measured one by 4 percentage points in the median, but by 19 to 28 in copper, TiN and AuAl₂, and in an earlier test by 38 in VN."}, "notes": ["The spectrum is that of independent particles, without local fields or spin–orbit coupling. The free electrons' damping isn't calculated, but taken as 0.1 eV. The transitions between bands are smeared by 0.1 eV, and their lifetimes, which would smooth peaks and dips, are left out.", "A reflectance is a flat surface's at normal incidence, and the colour is that of its mirror reflection in daylight. They and ε are means over polarisations. The film is free-standing and has that mean ε, and the sunlight is AM1.5G. The sphere is far smaller than the wavelength, and a value for a range is a mean over photon energy. The dip is the lowest clear local minimum from 390 to 750 nm, and its place is only rough.", "The lowest plasmon is taken as the first energy at which ε₁ rises through zero with an ε₂ under 2, or under 5 if that zero is sharp. The strongest peak of energy loss can lie far higher. Over 8 eV ε₁ often grazes zero, so the plasmon can be many eV wide, and another zero could have counted. Its energy hasn't been tested against measurement."], "caution": "The crystal's structure or ground state is in some doubt; see the notes after the results.", "structure": {"cell": {"a": 4.487, "c": 12.659}, "sites": [["Mg", "2a", 0, 0, 0], ["Ru", "8g", 0, 0.5, 0.1274], ["Sn", "2b", 0, 0, 0.5], ["Sn", "4e", 0, 0, 0.2451]], "relaxed_in": "r²SCAN", "starting_structure": "a calculated one from the Alexandria database"}, "values": {"unscreened_plasma_energy_of_free_electrons_eV": 5.61, "least_unscreened_plasma_energy_over_polarisations_eV": 5.45, "polarisation_of_plasmon_and_onset": "none, as they are those of the mean ε", "lowest_plasmon_eV": 19.08, "interband_onset_eV": null, "reflectance_percent": {"450 nm": 42, "550 nm": 50, "633 nm": 44, "650 nm": 43}, "permittivity_at_633_nm": {"ε1": 9.5, "ε2": 15}, "dip_in_reflectance": {"wavelength_nm": 410, "reflectance_percent": 37}, "interband_ε2": {"0.5 eV": 14, "0.75 eV": 4.5, "1 eV": 3.0, "1.25 eV": 4.2, "1.5 eV": 6.7, "2 eV": 16, "3 eV": 9.8, "5 eV": 7.5}, "colour_CIELAB": {"L*": 75, "a*": -6, "b*": 6, "C*": 8}, "sunlight_absorbed_by_an_opaque_piece_percent": 48, "daylight_through_a_10_nm_film_percent": 26, "width_of_hyperbolic_range_eV": 0.0, "absorption_of_a_small_sphere_in_water_um2_per_um3": {"400 to 700 nm": 15, "700 to 1350 nm": 10}, "mean_interband_ε2_from_800_to_2500_nm": 5.2}, "ground_state": {"method": "r²SCAN", "program": "dft", "energy_above_hull_meV_per_atom": 10, "magnetic_order": "none"}, "notes_on_the_results": {"notes": ["The free electrons' plasma energy is 5.61 eV (5.7 across c and 5.5 along c). The mean ε₁ first rises through zero at 1.32 eV, but with an ε₂ of 6.1 that is too damped to count as a plasmon. The lowest zero that is sharp, or has little loss, is the plasmon at 19.08 eV.", "Up to 8 eV, the mean ε₂ of the transitions between bands has local peaks of 19 at 2.2 eV, 13 at 3.4 eV and 11 at 5.8 eV. It is already over 1 at 0.3 eV, the lowest energy that is looked at, so no onset is given. A clear window, in which it stays under 1 just above the plasmon, is looked for only where the plasmon lies under 5 eV.", "Between 0.5 and 5 eV, a small sphere of it in water absorbs with its most prominent peak at 1.24 eV, where its cross-section for each volume is 23 μm² per μm³ and ε is −3.8 + 5.4i for the polarisation that absorbs most. By 5 eV that cross-section has risen further, to 30. The sphere's plasmon needs ε₁ near −3.5 and a small ε₂.", "From 7.05 eV to 7.53 eV, ε₁ is negative for one polarisation and positive for another, and that is the widest of several such stretches. But to count as hyperbolic it has to be larger in size than ε₂ in both, and no such range is 0.05 eV wide. Within that stretch it comes nearest at 7.40 eV, where ε is 0.66 + 9.5i across c and −1.7 + 10i along c.", "The remaining notes are on the crystal's structure and ground state.", "The crystal lies 10 meV per atom above another structure of this formula, one from our own calculations in space group R-3m."]}, "run_times": {"this_property": ["r²SCAN single point with independent-particle optics (8 atoms, 512 k-points, 118 bands, k·p interpolation between the k-points): 1.7 min on 4 vCPUs (AMD EPYC)."]}}